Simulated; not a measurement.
{"formula": "BaNiPtGe2", "space_group": "I-4m2", "property": "Bader charges", "method": {"name": "r²SCAN, with Bader's analysis of the density", "program": "our DFT code", "known_error": "In our tests on over 100 crystals, our DFT code's and VASP's mean charges of an element differed by 0.01 e in the median, and by about 0.3 e at most, in perchlorates, where our DFT code's match a calculation with all the electrons."}, "notes": ["A Bader charge is not an oxidation state: in a salt it's usually smaller, and in an alloy it also counts how the atoms share the space.", "Our own script averages the atoms' charges, and gives any maximum of the density on a bond between two like atoms of a non-metal or metalloid to those atoms.", "Electrons between the atoms, as in an electride, count as an atom's unless the density has a maximum there.", "The values leave out spin–orbit coupling."], "values": {"mean_charges_e": {"Ba": 1.33, "Ni": -0.13, "Pt": -1.0, "Ge": -0.1}, "mean_basin_volumes_Å3": {"Ba": 26.3, "Ni": 15.3, "Pt": 23.6, "Ge": 21.1}}, "structure": {"cell": {"a": 4.295, "c": 11.651}, "sites": [["Ba", "2a", 0, 0, 0], ["Ni", "2c", 0, 0.5, 0.25], ["Pt", "2d", 0, 0.5, 0.75], ["Ge", "4e", 0, 0, 0.3485]], "relaxed_in": "r²SCAN", "starting_structure": "a calculated one from the Alexandria database"}, "ground_state": {"method": "r²SCAN", "program": "our DFT code", "energy_above_hull_meV_per_atom": 100, "magnetic_order": "none"}, "run_times": {"this_property": ["Our DFT code, r²SCAN single point with Bader charges (5 atoms, 864 k-points): 45 s on 4 vCPUs (Intel Xeon)."]}}